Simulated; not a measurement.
{"reaction": "Si(OMe)3(Me-amd) → Si(OMe)2(Me-amd) + OMe", "what": "Loss of OMe from (N,N'-dimethylacetamidinato)trimethoxysilane as a radical, in the gas", "ligands": {"OMe": "methoxo", "Me-amd": "N,N'-dimethylacetamidinato"}, "about": "Each species is calculated as one uncharged molecule in vacuum, in its lowest form found, whatever its form in a real solid, liquid or vapour. Molecules are chosen to fill series, and some have never been made.", "series": ["Loss of X from Si(Me-amd)X3 as a radical, in the gas", "Loss of OMe from Si(OMe)3Z as a radical, in the gas"], "method": {"program": "The DFT code, in Gaussian basis sets, with all electrons and scalar relativity (X2C).", "structures": "Shapes, conformers and spins were searched with the learned potential OrbMol-v2. The lowest few of each spin were then relaxed in PBE0-D3(BJ), which also gave the harmonic vibrations. That used x2c-TZVPPall on C and H, and the energies' basis on other atoms.", "energies": "Single points on those structures, each with a search for lower electronic states, in x2c-TZVPPall (quadruple zeta from K on) with added diffuse functions, and with no counterpoise correction. Open shells are unrestricted, and so is a singlet where that lowers it. Each species has the spin that is lowest in ωB97M-V, which is the main method. ωB97M(2) is a double hybrid.", "CCSD(T)": "On restricted Hartree–Fock orbitals, in x2c-TZVPPall, plus MP2's change on going to x2c-QZVPPall with added diffuse functions. Hf to Hg instead have cc-pwCVTZ-PP and cc-pwCVQZ-PP, with core potentials. The valence is correlated, with any shells just under it, and the rest is frozen. It isn't extrapolated to a complete basis.", "thermal_terms": "An ideal gas at 1 bar, of rigid rotors with PBE0-D3(BJ)'s unscaled harmonic vibrations. The entropy of modes under about 100 cm⁻¹ is damped by Grimme's formula. Only one conformer counts, so entropies and free energies of floppy molecules are rough. All the methods share these terms, and the spin–orbit shift.", "charges_and_bond_orders": "Intrinsic charges and spin populations come from the DFT code's own form of intrinsic atomic orbitals, and bond orders are Wiberg–Mayer indices in similar orbitals.", "spin_orbit_coupling": "Only degenerate radicals' first-order lowering is counted, from their PBE0 orbitals, or for a free atom from the DFT code's built-in PBE atom."}, "check_against_measurements": "This reaction counts as unchecked, as the check had too few cases like it. On 36 measured main-group bond enthalpies (nearly all to H, halogens or alkyls, and none of them to Ga or In), ωB97M-V is off by a mean of 10 kJ/mol (3.1%), and passes the marks that were set beforehand.", "check_of_the_search": "Of 139 random reactions that were searched again, with 2.5 times the effort and other random starts, 0 of 263 species and 2 of 32 saddles came out over 4 kJ/mol lower. The largest fall in a barrier was 41 kJ/mol (13%). The reaction enthalpies moved by a mean of 0.1 kJ/mol (0.04%). That leaves out 1 whose repeat hadn't ended.", "products_less_reactants": {"enthalpy_at_298_K_kJ_per_mol": {"ωB97M-V": 457.7, "PBE0-D3(BJ)": 427.2, "r²SCAN-D4": 429.7, "ωB97M(2)": 462.8, "CCSD(T)": 466.3}, "agreement": "The 5 values agree on its sign. They span 39 kJ/mol, or 9% of ωB97M-V's.", "its_parts_kJ_per_mol": {"ωB97M-V electronic energy": 477.0, "spin–orbit shift": -0.8, "PBE0-D3(BJ) zero-point energy": -21.1, "heating to 298 K": 2.6}, "PBE0-D3(BJ)_entropy_at_298_K_J_per_mol_K": 181, "ωB97M-V_Gibbs_energy_at_1_bar_kJ_per_mol": {"298 K": 404, "500 K": 365, "700 K": 327}, "D3(BJ)_dispersion's_part_of_PBE0's_value_kJ_per_mol": 13.5}, "the_broken_bond_in_PBE0-D3(BJ)": {"ligand": "OMe", "distances_Å": {"Si–O": 1.638}, "bond_order": 0.74, "relaxed_force_constant_N_per_m": 457, "ligand's_intrinsic_charge_e": -0.46, "ligand's_Bader_charge_e": -0.82, "electronic_energy_to_part_the_unrelaxed_fragments_kJ_per_mol": 519, "their_relaxation_afterwards_kJ_per_mol": {"the rest": -67, "the ligand": -6}}, "ceilings_on_the_rate": {"method": "A rough ceiling, as no path was searched: the equilibrium constant, times the rate at which the two products would rejoin if every collision of hard spheres 5 Å across did so, and at most kT/h. A barrier to rejoining, a change of spin or the need to line up makes the real rate lower, perhaps by powers of ten. It's the forward rate alone, in the high-pressure limit, so a small molecule at a reactor's pressure can be far slower, and a surface far faster. The rates aren't checked against measurements, and an error of 10 kJ/mol changes one 8-fold at 300 °C. The methods share their entropies, whose error can be tenfold too, and isn't in the spread.", "200 °C": {"log10_of_the_rate_per_s": {"ωB97M-V": -31.0, "PBE0-D3(BJ)": -27.7, "r²SCAN-D4": -28.0, "ωB97M(2)": -31.6, "CCSD(T)": -32.0}, "spread_across_methods_in_powers_of_ten": 4.3, "in_ωB97M-V": {"set_by": "the products' parting", "ΔH_kJ_per_mol": 457, "log10_of_the_prefactor_of_exp(−ΔH/RT)_per_s": 19.4}}, "300 °C": {"log10_of_the_rate_per_s": {"ωB97M-V": -22.2, "PBE0-D3(BJ)": -19.4, "r²SCAN-D4": -19.7, "ωB97M(2)": -22.7, "CCSD(T)": -23.0}, "spread_across_methods_in_powers_of_ten": 3.6, "in_ωB97M-V": {"set_by": "the products' parting", "ΔH_kJ_per_mol": 456, "log10_of_the_prefactor_of_exp(−ΔH/RT)_per_s": 19.4}}, "400 °C": {"log10_of_the_rate_per_s": {"ωB97M-V": -16.0, "PBE0-D3(BJ)": -13.6, "r²SCAN-D4": -13.8, "ωB97M(2)": -16.4, "CCSD(T)": -16.7}, "spread_across_methods_in_powers_of_ten": 3.0, "in_ωB97M-V": {"set_by": "the products' parting", "ΔH_kJ_per_mol": 455, "log10_of_the_prefactor_of_exp(−ΔH/RT)_per_s": 19.3}}}, "species": [{"species": "Si(OMe)3(Me-amd)", "name": "(N,N'-dimethylacetamidinato)trimethoxysilane", "formula": "C7H18N2O3Si", "spin": "singlet", "starts_relaxed": {"by the learned potential": 40, "by DFT, until clearly higher": 3}, "in_PBE0-D3(BJ)": {"bonds_to_the_centre": [{"ligand": "OMe", "count": 2, "distances_Å": {"Si–O": 1.638}, "bond_order": 0.74, "relaxed_force_constant_N_per_m": 457, "ligand's_intrinsic_charge_e": -0.46}, {"ligand": "OMe", "count": 1, "distances_Å": {"Si–O": 1.621}, "bond_order": 0.79, "relaxed_force_constant_N_per_m": 491, "ligand's_intrinsic_charge_e": -0.44}, {"ligand": "Me-amd", "count": 1, "binds": "by 1 of its 2 possible donor atoms", "distances_Å": {"Si–N": [1.75, 2.677]}, "sum_of_those_bonds'_orders": 0.81, "relaxed_force_constant_N_per_m": 366, "ligand's_intrinsic_charge_e": -0.37}], "angles_degrees": {"N–Si–O": [100, 115, 118], "O–Si–O": [105, 108, 110]}, "centre's_charge_e": {"intrinsic": 1.74, "Bader": 3.24}, "dipole_moment_D": 2.62, "highest_filled_level_eV": -6.26, "orbital_gap_eV": 5.95, "zero_point_energy_kJ_per_mol": 687.1, "entropy_at_298_K_J_per_mol_K": 579, "strongest_harmonic_infrared_bands_[cm⁻¹,km/mol]": [[840, 217], [1149, 307], [1163, 234], [1218, 227], [1732, 308]], "atoms_Å": "Si 0.000 0.000 0.000; C 2.518 0.544 -0.686; O 1.507 0.572 0.294; H 2.220 1.100 -1.581; H 2.756 -0.483 -0.977; H 3.412 1.008 -0.269; C -0.661 -2.288 -1.296; O 0.216 -1.527 -0.499; H -1.283 -2.928 -0.668; H -1.313 -1.651 -1.895; H -0.060 -2.914 -1.959; C -1.493 1.977 -1.051; O -0.680 0.845 -1.219; H -1.744 2.366 -2.039; H -2.419 1.717 -0.531; H -0.981 2.767 -0.491; C -3.847 -1.238 0.552; N -2.507 -0.720 0.600; C -2.027 -0.203 1.664; C -2.731 -0.053 2.977; N -0.737 0.262 1.565; C -0.059 0.837 2.708; H -4.608 -0.467 0.724; H -4.020 -2.044 1.276; H -4.029 -1.652 -0.440; H -2.814 1.001 3.249; H -3.730 -0.479 2.936; H -2.172 -0.546 3.774; H -0.592 1.709 3.099; H 0.058 0.114 3.522; H 0.931 1.155 2.398"}}, {"species": "Si(OMe)2(Me-amd)", "name": "(N,N'-dimethylacetamidinato)dimethoxosilicon", "formula": "C6H15N2O2Si", "spin": "doublet", "⟨S²⟩_in_ωB97M-V": 0.753, "starts_relaxed": {"by the learned potential": 40, "by DFT, until clearly higher": 2}, "in_PBE0-D3(BJ)": {"bonds_to_the_centre": [{"ligand": "OMe", "count": 2, "distances_Å": {"Si–O": 1.625}, "bond_order": 0.79, "relaxed_force_constant_N_per_m": 500, "ligand's_intrinsic_charge_e": -0.44}, {"ligand": "Me-amd", "count": 1, "binds": "by 2 of its 2 possible donor atoms", "distances_Å": {"Si–N": [1.721, 1.725]}, "sum_of_those_bonds'_orders": 1.5, "ligand's_intrinsic_charge_e": -0.8}], "angles_degrees": {"N–Si–N": [78], "N–Si–O": [119, 120], "O–Si–O": [102]}, "centre's_charge_e": {"intrinsic": 1.68, "Bader": 3.19}, "centre's_intrinsic_spin_population": 0.05, "dipole_moment_D": 1.46, "highest_filled_level_eV": -3.99, "orbital_gap_eV": 3.41, "zero_point_energy_kJ_per_mol": 570.5, "entropy_at_298_K_J_per_mol_K": 527, "strongest_harmonic_infrared_bands_[cm⁻¹,km/mol]": [[895, 281], [1130, 406], [1217, 125], [1361, 295], [2999, 203]], "atoms_Å": "Si 0.000 0.000 0.000; C -0.809 -1.824 1.733; O -0.367 -0.503 1.501; H -1.605 -1.800 2.478; H -1.196 -2.295 0.823; H 0.013 -2.433 2.119; C 0.867 2.386 -0.787; O 0.440 1.541 0.260; H 1.617 1.897 -1.415; H 0.026 2.685 -1.419; H 1.306 3.278 -0.342; C -2.359 -0.059 -1.841; N -1.082 -0.372 -1.286; C -0.117 -1.211 -1.894; C 0.082 -1.225 -3.368; N 0.978 -1.000 -1.009; C 2.074 -1.914 -0.891; H -2.893 0.613 -1.168; H -2.283 0.439 -2.814; H -2.975 -0.956 -1.971; H -0.845 -1.472 -3.887; H 0.429 -0.245 -3.735; H 0.828 -1.970 -3.647; H 1.750 -2.926 -0.618; H 2.638 -1.985 -1.827; H 2.764 -1.559 -0.125"}}, {"species": "OMe", "name": "methoxyl radical", "formula": "CH3O", "smiles": "C[O]", "spin": "doublet", "⟨S²⟩_in_ωB97M-V": 0.754}], "run_times": ["search over shapes, conformers and spins, with the learned potential OrbMol-v2, 3 runs (5 to 31 atoms): 16 to 337 s each on 4 vCPUs (AMD EPYC).", "PBE0-D3(BJ) relaxations and vibrations, in the DFT code, 2 runs (26 to 31 atoms): 211 to 294 s each on 16 vCPUs (AMD EPYC).", "single points in four functionals, with PBE0's charges and bond orders, in the DFT code, 2 runs (26 to 31 atoms): 74 to 146 s each on 16 vCPUs (AMD EPYC).", "PBE0-D3(BJ) relaxations and vibrations, in the DFT code (5 atoms): 26 s on 4 vCPUs (AMD EPYC).", "single points in four functionals, with PBE0's charges and bond orders, in the DFT code (5 atoms): 17 s on 4 vCPUs (AMD EPYC).", "CCSD(T) in a triple-zeta basis, and MP2 in a quadruple-zeta one, in the DFT code, 2 runs (26 to 31 atoms): 42 to 64 s each on one H200.", "CCSD(T) in a triple-zeta basis, and MP2 in a quadruple-zeta one, in the DFT code (5 atoms): 16 s on 4 vCPUs (AMD EPYC).", "PBE0-D3(BJ) single points of the two unrelaxed fragments, in the DFT code (26 atoms): 14 s on 8 vCPUs (AMD EPYC)."]}